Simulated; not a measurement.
{"film": "hydrogenated amorphous silicon carbonitride (SiCN:H) with 39% H", "guest": "Au", "method": "Plane-wave PAW DFT in our DFT code, at Γ, in fixed periodic cells with one added atom of the guest. Many starts were proposed by a learned potential, and r²SCAN found every structure here, with a cutoff of 330 eV, coarse grids and a held total spin. Energies are single points at those structures, with a free spin and the program's search for lower electronic states, in r²SCAN, r²SCAN+rVV10 and PBEsol at 570 eV, and in HSE06 and DD-PBE0 at 510 eV. (The cutoffs are smooth, and the program's warnings quote their upper ends, 10% higher.) Another method may prefer another site, spin or path than r²SCAN's. DD-PBE0 is PBE0 with 1/ε∞ of exact exchange, here 0.3. A full shell with a wide gap was tested for a magnetic state only in r²SCAN. There is no spin–orbit coupling, and no thermal or zero-point term. A cell's highest filled and lowest empty Kohn–Sham levels are given where they lie at the guest, shifted for its images, which can put them outside the gap.", "cells": "The film is modelled by 5 periodic cells, with no surface, which were chosen from 12 for a low energy and a wide gap. Each was built from chosen groups, with no dangling bond, by Wooten, Winer and Weaire's bond switching on our own rough springs, at a chosen 1.9 g/cm³, so its chemistry is assumed, and a deposited film has more defects. The learned potential PET-MAD-S 1.6 then relaxed each, with or without a brief anneal, and kept whichever of 50 or more local disturbances lowered it, and r²SCAN+rVV10 relaxed it to zero stress. This record uses 4 of them.", "check_against_measurements": "We found no measured energy of solution or charge level to check these against. Ten ions' bonds in silica, two silicate glasses and As₂Se₃ were a mean of 3.7% from those in X-ray absorption, and mostly too long, which missed our mark of 3%. The measured ions have compensating charges nearby, which these lack, and six are in a glass of another composition.", "known_errors": "Cells scatter by a median 0.14 eV, and in 10 trials another seed's first search moved the stablest energy by a mean of 0.15 eV (each about 6% of a typical one), and at worst by 0.65 eV. In cells four times as large, 9 energies at charge +1 moved by a mean of 0.02 eV (about 1%), 16 at +2 by 0.10 eV (2%), and 10 at higher charges by 0.25 eV (5%), and at worst by 0.53 eV. About a tenth of charged sites have a potential that is centred away from the guest, and can be further off. VASP's r²SCAN, at the same structures, differed from 21 energies of solution by a mean of 0.04 eV (1.5%). A search twice as hard found a site over 0.1 eV lower for 16 of 81 charges, and ended that much higher for 3. Real films have rarer and deeper sites, and other defects, than a few small cells do, and their density may differ.", "film_alone": {"atoms_in_a_cell": {"Si": 36, "N": 22, "C": 28, "H": 54}, "density_g_per_cm3": 1.89, "r²SCAN_permittivity_at_Γ_as_a_median_of_three_cells": {"static": 4.92, "optical": 3.31}, "gap_at_Γ_eV": {"r²SCAN": 4.04, "r²SCAN+rVV10": 3.95, "PBEsol": 3.52, "HSE06": 4.76, "DD-PBE0": 5.89}}, "definitions": "An energy of solution is that of moving one atom from its own crystal (fcc Au, relaxed in each semilocal method on a dense mesh), or from the vacuum, to the lowest site found in a cell. Any electrons go to or from the middle of that method's gap. A real contact sets another Fermi level, and each eV higher adds the charge × 1 eV, so a negative energy needn't mean that the metal dissolves. A charge is the whole cell's, and needn't be the guest's oxidation state. Its images are corrected by Kumagai and Oba's scheme. Charges from −1 to +3 were tried. A learned potential relaxed over 100 starts in a cell, in its voids and its bonds, and at each charge r²SCAN relaxed the lowest few and some others. The guest replaces no atom, so a slow reaction with the film could end lower. A charge has values only if r²SCAN leaves no loose electron, hole or spin in the film in at least half of the cells, though the film's own bonds may take up or give a pair of electrons. A level under 0 or over the gap lies in a band. Two of the film's atoms count as bonded up to 0.33 Å over their covalent radii's sum, unless both are Si, Ge, B or P and they share two or more N, O or C neighbours. A bond is listed as broken or made only if their distance also changes by over 0.5 Å, and a metal's contacts with metals, Si or Ge aren't listed.", "stablest_charge_at_mid-gap": {"r²SCAN": "−1", "r²SCAN+rVV10": "−1", "PBEsol": "−1", "HSE06": "−1", "DD-PBE0": "−1"}, "its_mean_energy_of_solution_eV": {"from_its_crystal": {"r²SCAN": 1.09, "r²SCAN+rVV10": 1.16, "PBEsol": 1.22}, "from_the_free_atom": {"r²SCAN": -2.34, "r²SCAN+rVV10": -2.66, "PBEsol": -2.51, "HSE06": -1.54, "DD-PBE0": -1.46}}, "references'_moments_μB": {"the_free_atom": 1.0}, "mean_charge_levels_over_the_valence_edge_eV": {"r²SCAN": {"+3/+1": -0.55, "+1/−1": 1.45}, "r²SCAN+rVV10": {"+3/+1": -0.55, "+1/−1": 1.46}, "PBEsol": {"+3/+1": -0.63, "+1/−1": 1.34}, "HSE06": {"+3/+1": -0.02, "+1/−1": 1.99}, "DD-PBE0": {"+3/+1": 0.56, "+1/−1": 2.61}}, "methods_agree_on": {"the_stablest_charge": true, "the_sign_from_its_crystal": true, "the_sign_from_the_free_atom": true}, "by_charge": {"−1": {"mean_from_its_crystal_eV": {"r²SCAN": 1.09, "r²SCAN+rVV10": 1.16, "PBEsol": 1.22}, "mean_from_the_free_atom_eV": {"r²SCAN": -2.34, "r²SCAN+rVV10": -2.66, "PBEsol": -2.51, "HSE06": -1.54, "DD-PBE0": -1.46}, "r²SCAN_lowest_sites": {"cell 1": {"from_its_crystal_eV": 1.04, "charge_correction_in_that_eV": 0.39, "film's_bonds_changed": {"broken": {"Si–H": 1}}, "neighbours_Å": "H 1.67, Si 2.35", "guest's_Bader_charge_e": -0.49, "cell's_moment_μB": 0, "highest_filled_level": {"over_the_film's_valence_edge_eV": 1.2, "share_on_the_guest": 0.12}, "atoms_within_3.6_Å_of_the_guest_xyz": "H 1.46 -0.82 -0.03; Si -2.00 1.24 0.09; H 0.58 -2.31 -0.86; H 0.15 0.88 -2.56; H -0.19 1.29 2.40; H 0.52 2.61 -1.34; H 1.78 0.28 -2.49; H 1.28 -0.32 3.05; C 1.01 0.62 -3.19; H 2.89 1.12 1.55; N 0.34 -3.27 -1.15; N -3.16 0.72 1.38; H -2.89 -2.02 0.38; C -1.03 1.57 3.04; C -1.74 3.08 0.57"}, "cell 2": {"from_its_crystal_eV": 1.34, "charge_correction_in_that_eV": 0.42, "film's_bonds_changed": {"broken": {"Si–H": 1}}, "neighbours_Å": "H 1.67, Si 2.37", "guest's_Bader_charge_e": -0.47, "cell's_moment_μB": 0, "highest_filled_level": {"over_the_film's_valence_edge_eV": 1.23, "share_on_the_guest": 0.12}, "atoms_within_3.6_Å_of_the_guest_xyz": "H 1.43 0.45 -0.73; Si -1.92 -0.66 1.23; H -0.05 1.86 1.66; H -0.82 2.06 -1.16; H 0.20 -2.54 -0.33; H 0.06 -0.86 -2.85; H -2.76 0.41 -1.27; H 0.16 -2.81 1.52; H -0.31 -1.16 3.01; C -0.31 -3.03 -1.16; C 0.25 2.91 1.58; H 1.22 2.91 1.10; H -2.94 0.40 1.54; Si 0.57 -2.22 -2.58; C -1.40 -1.12 2.99; C -1.00 3.14 -1.18; H 2.71 -1.21 -1.87; Si -2.11 -2.63 -1.18; H -2.33 -1.61 -2.23"}, "cell 3": {"from_its_crystal_eV": 1.53, "charge_correction_in_that_eV": 0.38, "film's_bonds_changed": {"broken": {"Si–H": 1}}, "neighbours_Å": "H 1.66, Si 2.33", "guest's_Bader_charge_e": -0.47, "cell's_moment_μB": 0, "highest_filled_level": {"over_the_film's_valence_edge_eV": 1.4, "share_on_the_guest": 0.13}, "atoms_within_3.6_Å_of_the_guest_xyz": "H -0.92 0.51 1.29; Si 1.51 -0.24 -1.77; H -1.93 -1.41 -0.23; H -2.28 1.03 -0.24; H 0.53 -0.93 2.33; H -1.66 0.11 -2.44; N 2.11 1.46 -1.97; H 0.28 1.62 2.91; C -2.84 -1.89 -0.64; H -0.26 -3.11 -1.60; N 3.35 0.88 0.61; C -3.35 1.22 -0.42"}, "cell 4": {"from_its_crystal_eV": 0.45, "charge_correction_in_that_eV": 0.32, "film's_bonds_changed": {"broken": {"Si–C": 1}}, "neighbours_Å": "H 2.18, Si 2.31", "guest's_Bader_charge_e": -0.68, "cell's_moment_μB": 0, "lowest_empty_level": {"over_the_film's_valence_edge_eV": 4.08, "share_on_the_guest": 0.24}, "atoms_within_3.6_Å_of_the_guest_xyz": "H -0.10 -0.34 2.15; Si 0.62 -0.66 -2.12; H -0.86 1.55 -2.26; H 1.55 -1.78 -1.87; H -0.86 1.21 2.63; C -0.55 0.23 2.99; H -2.92 -0.78 -0.83; H -2.80 1.30 -0.76; H 0.92 3.02 -0.39; H 3.43 0.00 -0.02; C -0.93 -1.40 -3.01; H -2.65 -2.24 0.11; H 2.08 1.23 2.51; C 1.56 0.73 -3.06; H 2.98 1.98 -0.02"}}}, "0": {"mean_from_its_crystal_eV": {"r²SCAN": 1.78, "r²SCAN+rVV10": 1.8, "PBEsol": 1.89}, "mean_from_the_free_atom_eV": {"r²SCAN": -1.65, "r²SCAN+rVV10": -2.02, "PBEsol": -1.85, "HSE06": -0.96, "DD-PBE0": -0.91}, "r²SCAN_lowest_sites": {"cell 1": {"from_its_crystal_eV": 1.92, "film's_bonds_changed": {"broken": {"Si–H": 1}}, "neighbours_Å": "H 1.58, N 2.25, Si 2.41", "guest's_Bader_charge_e": -0.22, "cell's_moment_μB": 1.0, "guest's_Hirshfeld_moment_μB": 0.36, "highest_filled_level": {"over_the_film's_valence_edge_eV": 1.55, "share_on_the_guest": 0.29}, "lowest_empty_level": {"over_the_film's_valence_edge_eV": 2.58, "share_on_the_guest": 0.28}, "atoms_within_3.6_Å_of_the_guest_xyz": "H 1.05 0.86 -0.82; N -1.01 -1.14 1.65; Si -1.19 -0.61 -2.00; H -0.52 2.43 0.70; H 2.33 -0.74 1.67; Si 0.31 -1.08 2.88; H -0.21 -1.51 -2.72; H 0.42 0.36 3.24; H -0.02 -3.13 -1.03; H 2.93 -1.55 -0.23; Si -1.43 -2.85 1.08; C -0.64 2.91 1.67; H 0.12 2.52 2.34; Si -2.61 -0.46 2.24; C 2.04 -1.57 2.33; H -1.33 1.64 -2.84; N -1.50 0.69 -3.13"}, "cell 2": {"from_its_crystal_eV": 1.95, "film's_bonds_changed": {"broken": {"Si–H": 1}}, "neighbours_Å": "H 1.58, N 2.24, Si 2.44", "guest's_Bader_charge_e": -0.13, "cell's_moment_μB": 1.0, "guest's_Hirshfeld_moment_μB": 0.3, "highest_filled_level": {"over_the_film's_valence_edge_eV": 1.93, "share_on_the_guest": 0.24}, "lowest_empty_level": {"over_the_film's_valence_edge_eV": 2.92, "share_on_the_guest": 0.24}, "atoms_within_3.6_Å_of_the_guest_xyz": "H 0.32 -1.52 -0.28; N -0.14 2.23 0.16; Si -2.02 -0.32 1.33; H 2.45 -0.46 -0.36; H 1.33 -0.16 2.22; H -0.56 2.44 1.06; H -1.06 0.61 -2.76; H -2.47 0.37 -1.75; Si -1.35 2.51 -1.17; N 1.68 1.99 -1.69; H -1.80 -2.56 0.40; Si 1.57 2.75 -0.11; C -1.91 1.13 -2.31; C -2.66 -1.88 0.44; H -0.61 -1.61 2.80; H -2.93 -1.63 -0.59; H -0.22 1.45 3.11; C -1.43 -0.92 3.03; C 3.51 -0.39 -0.08; C 2.32 -0.14 2.67; H 2.58 1.59 -1.93"}, "cell 3": {"from_its_crystal_eV": 2.28, "film's_bonds_changed": {"broken": {"Si–H": 1}}, "neighbours_Å": "H 1.64, Si 2.36", "guest's_Bader_charge_e": -0.46, "cell's_moment_μB": 1.0, "guest's_Hirshfeld_moment_μB": 0.37, "highest_filled_level": {"over_the_film's_valence_edge_eV": 0.5, "share_on_the_guest": 0.28}, "lowest_empty_level": {"over_the_film's_valence_edge_eV": 1.64, "share_on_the_guest": 0.29}, "atoms_within_3.6_Å_of_the_guest_xyz": "H -0.48 1.43 0.64; Si 1.39 -0.04 -1.90; H 0.09 -0.62 2.28; H -2.15 -1.22 -0.29; H -2.48 1.19 -0.26; H -1.91 0.32 -2.50; N 1.87 1.65 -2.01; N 3.12 1.07 0.56; H -0.50 -2.94 -1.66; C 2.95 -0.99 -1.41; H 0.16 1.93 2.88; C -3.07 -1.70 -0.70; Si 3.51 -0.61 0.33"}, "cell 4": {"from_its_crystal_eV": 0.97, "film's_bonds_changed": {"broken": {"Si–C": 1}}, "neighbours_Å": "H 2.16, Si 2.30", "guest's_Bader_charge_e": -0.65, "cell's_moment_μB": 1.0, "atoms_within_3.6_Å_of_the_guest_xyz": "H -0.04 -0.31 2.13; Si 0.55 -0.59 -2.15; H -0.92 1.63 -2.28; H -0.87 1.23 2.54; C -0.55 0.26 2.94; H 1.50 -1.72 -2.03; H -2.99 -0.69 -0.85; H 0.86 3.09 -0.39; H -2.86 1.37 -0.79; H 3.34 0.08 -0.05; H -2.71 -2.14 0.10; C -1.01 -1.32 -3.04; H 2.06 1.30 2.52; H -1.44 -0.32 3.20; C 1.49 0.83 -3.09; H 2.92 2.05 -0.05"}}}, "+1": {"mean_from_its_crystal_eV": {"r²SCAN": 2.23, "r²SCAN+rVV10": 2.19, "PBEsol": 2.07}, "mean_from_the_free_atom_eV": {"r²SCAN": -1.19, "r²SCAN+rVV10": -1.63, "PBEsol": -1.67, "HSE06": -0.77, "DD-PBE0": -0.78}, "r²SCAN_lowest_sites": {"cell 1": {"from_its_crystal_eV": 2.38, "charge_correction_in_that_eV": 0.27, "film's_bonds_changed": {"broken": {"Si–H": 1}}, "neighbours_Å": "H 1.55, N 2.27, Si 2.33, N 2.37", "guest's_Bader_charge_e": -0.17, "cell's_moment_μB": 0, "lowest_empty_level": {"over_the_film's_valence_edge_eV": 2.79, "share_on_the_guest": 0.23}, "atoms_within_3.6_Å_of_the_guest_xyz": "H 0.23 1.18 0.97; N -0.19 -1.65 -1.55; Si -2.04 0.63 0.92; N 1.99 -1.28 -0.07; H 0.52 0.60 -2.68; H 2.49 -0.95 -0.89; Si 0.99 -2.61 -0.61; H -1.70 1.14 -2.02; H -0.37 2.83 -0.94; C -2.78 -1.17 0.86; Si 0.34 -0.83 -3.08; H 1.94 0.95 2.51; H 2.70 1.62 1.06; N -2.67 2.01 0.05; N -1.98 1.03 2.59; Si 3.07 -0.85 1.25; C 2.82 0.89 1.86; Si -1.80 -2.87 0.89; H -0.47 -0.95 3.38; C -0.03 -3.55 0.58"}, "cell 2": {"from_its_crystal_eV": 2.02, "charge_correction_in_that_eV": 0.22, "film's_bonds_changed": {"broken": {"Si–H": 1, "Si–C": 1}, "made": {"Si–N": 1}}, "neighbours_Å": "H 1.60, C 2.18, Si 2.42", "guest's_Bader_charge_e": -0.09, "cell's_moment_μB": 0, "atoms_within_3.6_Å_of_the_guest_xyz": "H 1.53 -0.43 -0.15; C -1.99 0.83 0.30; Si -0.96 1.76 1.36; H 1.02 1.31 -1.78; H -0.45 -2.16 1.40; H 1.69 -0.99 1.75; N -0.25 -1.65 -2.55; H 2.05 -2.12 -1.10; N -0.74 1.10 2.91; C 0.98 1.07 -2.85; N 1.51 -0.82 2.73; Si -2.69 1.26 -1.33; C -1.29 -2.16 2.12; Si -0.52 -0.01 -3.27; N -2.59 -1.96 -0.70; H 1.90 1.71 2.18; H 3.45 -0.03 0.40; Si -1.38 -2.74 -1.71; N -2.06 0.61 -2.83; Si -0.98 -0.71 3.36"}, "cell 3": {"from_its_crystal_eV": 2.36, "charge_correction_in_that_eV": 0.29, "film's_bonds_changed": "none", "neighbours_Å": "N 2.08, N 2.11", "guest's_Bader_charge_e": 0.33, "cell's_moment_μB": 0, "atoms_within_3.6_Å_of_the_guest_xyz": "N 1.49 -0.36 -1.41; N -1.35 -0.02 1.62; H -2.24 0.29 1.22; H 1.34 2.15 0.51; H 2.13 0.18 1.54; H -1.61 -2.23 0.29; Si -1.38 -1.82 1.70; C 2.66 -0.66 1.10; Si 1.72 -2.31 1.25; Si 3.14 -0.23 -0.62; Si 1.50 0.59 -2.90; Si 1.94 -2.10 -1.71; N 1.41 -3.03 -0.36; C 0.21 -2.48 2.40; Si -1.19 0.88 3.19; H -0.26 3.41 -0.99; H -0.44 2.94 2.00"}, "cell 4": {"from_its_crystal_eV": 2.17, "charge_correction_in_that_eV": 0.29, "film's_bonds_changed": {"broken": {"Si–C": 1}}, "neighbours_Å": "C 2.06, Si 2.35", "guest's_Bader_charge_e": -0.11, "cell's_moment_μB": 0, "lowest_empty_level": {"over_the_film's_valence_edge_eV": 1.05, "share_on_the_guest": 0.27}, "atoms_within_3.6_Å_of_the_guest_xyz": "C 1.87 0.73 -0.50; Si -0.73 1.85 1.26; H -2.19 0.77 -0.46; C -2.35 1.10 0.58; H -0.41 0.30 -2.68; H 1.32 -1.21 2.41; Si 2.99 -0.21 0.70; H 1.04 -2.90 -0.04; H 0.36 -2.63 -1.65; Si 1.73 2.64 -0.33; Si 2.04 0.49 -2.42; H -0.60 1.62 2.72; C 0.37 0.89 -3.19; C 0.22 3.31 0.60; C 1.21 -3.07 -1.11; C 2.36 -0.89 2.42; H -2.88 -1.99 -0.78"}}}, "+3": {"mean_from_its_crystal_eV": {"r²SCAN": 7.37, "r²SCAN+rVV10": 7.24, "PBEsol": 6.84}, "mean_from_the_free_atom_eV": {"r²SCAN": 3.94, "r²SCAN+rVV10": 3.42, "PBEsol": 3.11, "HSE06": 4.03, "DD-PBE0": 4.0}, "r²SCAN_lowest_sites": {"cell 1": {"from_its_crystal_eV": 8.17, "charge_correction_in_that_eV": 2.63, "film's_bonds_changed": {"broken": {"Si–C": 1, "Si–H": 1}, "made": {"Si–N": 1, "N–H": 1}}, "neighbours_Å": "C 2.07, N 2.40, Si 2.41", "guest's_Bader_charge_e": -0.11, "cell's_moment_μB": 0, "lowest_empty_level": {"over_the_film's_valence_edge_eV": -0.59, "share_on_the_guest": 0.3}, "atoms_within_3.6_Å_of_the_guest_xyz": "C -1.46 -1.30 0.68; N 1.11 -1.40 -1.61; Si -1.49 1.43 1.25; H 2.48 -0.29 0.18; H -0.37 1.45 -2.10; Si -2.56 -1.12 -0.88; Si -0.45 -2.91 0.76; N -1.65 2.56 0.00; H 0.87 -0.46 2.98; H 0.77 2.90 -0.98; C -1.67 -1.28 -2.46; Si -0.30 -2.46 -2.09; N -0.77 1.62 2.76; H 1.83 0.87 -2.67; Si 2.28 -2.37 -0.73; N 3.25 -0.92 -0.08; C -1.27 1.57 -2.72; Si -2.60 1.85 -1.39; Si -2.57 -1.06 2.15; N -3.42 0.39 -0.84; Si 1.68 -0.54 -3.13"}, "cell 2": {"from_its_crystal_eV": 6.46, "charge_correction_in_that_eV": 2.3, "film's_bonds_changed": {"broken": {"Si–H": 1, "Si–C": 1}, "made": {"Si–N": 1, "C–H": 1}}, "neighbours_Å": "N 2.17, H 2.21, H 2.25", "guest's_Bader_charge_e": 0.36, "cell's_moment_μB": 0, "atoms_within_3.6_Å_of_the_guest_xyz": "N 0.66 -0.78 -1.92; H 0.94 0.29 1.98; H 0.76 -1.96 0.81; H 1.73 1.58 0.29; N 0.02 0.58 2.36; H 0.62 -1.77 -1.65; H -2.21 -0.62 1.30; H -0.75 2.40 -1.66; C 2.82 1.71 0.35; N -2.03 -0.12 -2.64; Si 2.40 -0.44 -2.37; H -3.19 1.31 0.09; Si 0.27 -2.95 1.82; N 2.80 -0.80 1.92; Si -0.52 -0.68 -3.39; H -0.08 -3.08 -1.75; N -2.49 -2.45 -0.70"}, "cell 3": {"from_its_crystal_eV": 7.54, "charge_correction_in_that_eV": 2.42, "film's_bonds_changed": {"broken": {"Si–C": 1, "Si–H": 1}, "made": {"Si–N": 2, "C–H": 1}}, "neighbours_Å": "H 1.83, N 2.09", "guest's_Bader_charge_e": 0.32, "cell's_moment_μB": 0, "lowest_empty_level": {"over_the_film's_valence_edge_eV": 0.95, "share_on_the_guest": 0.31}, "atoms_within_3.6_Å_of_the_guest_xyz": "H 0.45 -1.77 0.08; N -1.03 1.82 -0.05; C 1.06 -1.96 -0.87; H 0.80 -1.44 -1.78; H -1.27 -1.93 0.99; H 0.74 0.84 -2.29; H -1.06 -1.31 -1.96; Si 0.48 2.75 -0.53; H 2.11 -1.82 -0.64; C 0.67 1.93 -2.21; N -2.14 -2.17 0.51; Si -2.67 1.41 -0.73; Si -2.31 -1.68 -1.28; N 1.35 0.20 2.85; Si 0.59 1.69 2.66; H 1.91 -2.28 1.52; C 1.28 2.83 1.35; H 2.31 0.17 2.54; Si -1.90 2.63 1.25; C -1.26 1.86 2.78"}, "cell 4": {"from_its_crystal_eV": 7.3, "charge_correction_in_that_eV": 1.9, "film's_bonds_changed": {"broken": {"Si–C": 2}, "made": {"Si–N": 1}}, "neighbours_Å": "C 2.14, C 2.19, Si 2.42", "guest's_Bader_charge_e": 0.05, "cell's_moment_μB": 2.0, "guest's_Hirshfeld_moment_μB": 0.21, "lowest_empty_level": {"over_the_film's_valence_edge_eV": -1.52, "share_on_the_guest": 0.2}, "atoms_within_3.6_Å_of_the_guest_xyz": "C 1.86 0.77 -0.72; C -1.96 0.87 0.44; Si -0.70 1.98 1.21; H -2.22 1.19 -0.58; H -0.40 0.36 -2.85; H 1.40 -1.14 2.28; Si 3.01 -0.15 0.50; H 1.05 -2.89 -0.26; H 0.38 -2.56 -1.87; Si 1.72 2.68 -0.55; H -0.58 1.81 2.68; Si 2.03 0.53 -2.64; C 0.23 3.36 0.41; C 2.44 -0.80 2.24; C 1.22 -3.04 -1.34; C 0.37 0.89 -3.43; H -2.87 -1.87 -1.04"}}}}, "charges_with_no_value": {"+2": "In r²SCAN a hole lies in the film, or in a new bond between its anions, in most or all of the cells."}, "doubts": ["Some of these results are doubtful; see the notes after them."], "notes_on_the_results": {"doubts": ["No lower charge than the stablest was tried.", "At charge 0 in cell 4, in r²SCAN, r²SCAN+rVV10, PBEsol and HSE06, a hole lies in the film, or in a new bond between its anions.", "At charge 0 in cell 4, in DD-PBE0, much of the spin lies in the film, away from the guest.", "At charge 0, the cells' sites rank quite differently in PBEsol than in r²SCAN, so the mean there is probably too high, and its levels unsure.", "At charge +3 in cell 4, in r²SCAN, r²SCAN+rVV10, PBEsol, HSE06 and DD-PBE0, a hole lies in the film, or in a new bond between its anions.", "At charge +3 in cell 4, the state in PBEsol has a moment of about 0 μB, but the structure was found with 2.", "At charge +3, the cells' sites rank quite differently in PBEsol, HSE06 and DD-PBE0 than in r²SCAN, so the mean there is probably too high, and its levels unsure."]}, "run_times": ["the guest's starting places, by geometry alone, 4 runs: 12 to 16 s each on 4 vCPUs (AMD EPYC 9755, Intel Xeon).", "relaxations with a learned potential, and not DFT, 40 runs (141 atoms): 6 to 32 s each on one shared H100.", "relaxations at each charge, in r²SCAN at the searches' cutoff, in our DFT code, 4 runs (141 atoms): 67 to 154 s each on one H100.", "single points in r²SCAN, then r²SCAN+rVV10, then PBEsol, with the search for lower states, in our DFT code, 20 runs (140 to 141 atoms): 51 to 666 s each on 8 vCPUs (AMD EPYC, AMD EPYC 9755, Intel Xeon 6975P-C).", "single points in HSE06, then DD-PBE0, with the search for lower states, in our DFT code, 4 runs (140 atoms): 12 to 20 s each on one H200.", "single points in HSE06, then DD-PBE0, with the search for lower states, in our DFT code, 16 runs (141 atoms): 14 to 85 s each on one H100.", "relaxations of the film with the guest taken out, in r²SCAN at the searches' cutoff, in our DFT code, 4 runs (140 atoms): 265 to 444 s each on 4 vCPUs (AMD EPYC 9755).", "single points in r²SCAN, with the search for lower states, in our DFT code, 4 runs (140 atoms): 47 to 71 s each on 8 vCPUs (AMD EPYC 9755).", "the free atom in r²SCAN, in our DFT code (1 atoms): 26 s on 8 vCPUs (AMD EPYC).", "the free atom in r²SCAN+rVV10, in our DFT code (1 atoms): 33 s on 8 vCPUs (AMD EPYC).", "the free atom in PBEsol, in our DFT code (1 atoms): 16 s on 8 vCPUs (AMD EPYC).", "the free atom in HSE06, in our DFT code (1 atoms): 22 s on 8 vCPUs (AMD EPYC).", "the free atom in DD-PBE0, in our DFT code (1 atoms): 97 s on 8 vCPUs (Intel Xeon).", "the guest's own crystal, relaxed in r²SCAN, in our DFT code (1 atoms): 10 s on 8 vCPUs (AMD EPYC).", "the guest's own crystal, relaxed in r²SCAN+rVV10, in our DFT code (1 atoms): 11 s on 8 vCPUs (AMD EPYC).", "the guest's own crystal, relaxed in PBEsol, in our DFT code (1 atoms): 8 s on 8 vCPUs (AMD EPYC)."]}